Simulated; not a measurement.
{"formula": "Sr2PdAu7", "space_group": "P-4m2", "property": "relaxed structure and formation energy", "method": {"name": "r²SCAN", "program": "dft", "known_error": "On alloys and other crystals with few anions or none in our tests, it missed measured formation enthalpies by 0.05 eV per atom and volumes by 1.5% on average. Its competing phases and elements may have used any of our builds. Put on one zero, their energies agreed within 0.13 meV per atom in nine of ten, but about one magnetic run in fifty ended in another state."}, "notes": ["A learned potential took the relaxation's first steps, and DFT finished it. No distortion of lower symmetry was looked for, except any that an order of spins or orbitals brings, so the crystal may be unstable against one.", "The values with spin–orbit coupling rest on a further run, with no atom moved. All the others leave it out.", "The hull is built from a list of measured and predicted phases of these elements, in the same method. Most of those were relaxed by a learned potential and then loosely by DFT, which in a few left the potential's cell as it was.", "In our tests the cohesive energies of 22 transition metals missed by 0.4 eV per atom on average, and a compound carries its elements' errors in proportion.", "The states at the Fermi level are averaged over about 0.1 eV.", "A label such as Au1 counts that element's sites, in the structure's order.", "The formation energy is relative to fcc Sr (ferromagnetic in r²SCAN, unlike the real metal; the moments lower that metal by about 8 meV per Sr atom), fcc Pd (ferromagnetic in r²SCAN, unlike the real metal; the moments lower that metal by about 10 meV per Pd atom) and fcc Au.", "Our list of phases has no other structure of this formula, so none was compared."], "values": {"formation_energy_eV_per_atom": -0.509, "energy_above_hull_meV_per_atom": 65, "cohesive_energy_eV_per_atom": 3.67, "band_gap_eV": 0.0, "states_at_fermi_level_per_eV_per_atom": 0.2, "unenhanced_sommerfeld_coefficient_mJ_per_K2_per_mol_of_atoms": 0.48, "density_g_per_cm3": 12.52, "volume_Å3_per_atom": 22.02, "magnetic_order": "none", "formation_energy_with_spin_orbit_eV_per_atom": -0.509, "band_gap_with_spin_orbit_eV": 0.0, "states_at_fermi_level_with_spin_orbit_per_eV_per_atom": 0.21, "dimensions_of_bonding": 3, "is_polar": false, "nearest_neighbours_Å": {"Au–Au": 2.66, "Pd–Au": 2.77, "Sr–Au": 3.19}, "neighbours": {"Sr": "10 Au (4 at 3.19, 4 at 3.25 and 2 at 3.72 Å) and 2 Pd at 3.72 Å", "Pd": "8 Au (4 at 2.77 and 4 at 2.93 Å) and 4 Sr at 3.72 Å", "Au1": "4 Au at 2.77 Å, 4 Pd at 2.93 Å and 4 Sr at 3.72 Å", "Au2 and Au3": "8 Au at 2.82 to 2.93 Å", "Au4": "5 Au (1 at 2.66 and 4 at 2.82 Å) and 4 Sr at 3.25 Å", "Au5": "3 Au (1 at 2.66 and 2 at 2.77 Å), 2 Pd at 2.77 Å and 4 Sr at 3.19 Å"}, "lowest_mixture_of_other_formulas": [{"formula": "SrPdAu4", "space_group": "P-6m2", "share_of_atoms": 0.6, "formation_energy_eV_per_atom": -0.532, "structure_is_by_analogy": true}, {"formula": "SrAu5", "space_group": "P6/mmm", "share_of_atoms": 0.2, "formation_energy_eV_per_atom": -0.482, "structure_is_from": "the Materials Project"}, {"formula": "SrAu2", "space_group": "Imma", "share_of_atoms": 0.2, "formation_energy_eV_per_atom": -0.793, "structure_is_from": "the Materials Project"}], "energy_above_that_mixture_meV_per_atom": 65}, "structure": {"cell": {"a": 4.148, "c": 12.796}, "sites": [["Sr", "2g", 0, 0.5, 0.2412], ["Pd", "1a", 0, 0, 0], ["Au", "1b", 0.5, 0.5, 0], ["Au", "1c", 0.5, 0.5, 0.5], ["Au", "1d", 0, 0, 0.5], ["Au", "2g", 0, 0.5, 0.6489], ["Au", "2g", 0, 0.5, 0.857]], "relaxed_in": "r²SCAN", "before_relaxation": {"source": "a calculated one from the Alexandria database", "space_group": "P-4m2", "cell": {"a": 4.224, "c": 12.768}, "sites": [["Sr", "2g", 0, 0.5, 0.2421], ["Pd", "1a", 0, 0, 0], ["Au", "1b", 0.5, 0.5, 0], ["Au", "1c", 0.5, 0.5, 0.5], ["Au", "1d", 0, 0, 0.5], ["Au", "2g", 0, 0.5, 0.6477], ["Au", "2g", 0, 0.5, 0.8573]]}}, "notes_on_the_results": {"notes": ["No lower state came from starting with parallel spins."]}, "run_times": {"relaxation_and_ground_state": ["The learned potential PET-MAD, first guess at the structure, which DFT may not use (10 atoms): 11 s on 4 vCPUs (Intel Xeon).", "r²SCAN single point, 5 runs (10 atoms): from 13 s (144 k-points, light settings) to 34 s (392 k-points) on 4 vCPUs (Intel Xeon), summing to 1.8 min.", "r²SCAN relaxation (10 atoms, 243 k-points, 5 steps): 9 s on 16 vCPUs (AMD EPYC).", "r²SCAN single point with band energies (10 atoms, 196 k-points, bands at 121 k-points): 23 s on 16 vCPUs (Intel Xeon).", "r²SCAN single point with density of states (10 atoms, 147 k-points, 1,176-point k-mesh for the density of states): 31 s on 16 vCPUs (Intel Xeon).", "r²SCAN+SOC single point with density of states (10 atoms, 147 k-points, 1,176-point k-mesh for the density of states): 69 s on 16 vCPUs (Intel Xeon).", "Together these used 43 vCPU-minutes."]}}